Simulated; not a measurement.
{"formula": "Ba2YNbO6", "space_group": "I4/m", "property": "refractive index and optical absorption", "method": {"name": "r²SCAN by independent particles, moved to HSE06's gap, without excitons, local fields, phonons or spin–orbit coupling", "program": "dft", "known_error": "In our tests on 54 crystals with direct gaps over 1.2 eV, it missed the refractive index measured below the gap by 3% on average, while Abbe numbers were about a quarter too high, and absorption near the edge was often only half the measured."}, "notes": ["The onsets share the error of HSE06's gap. In our tests on 35 oxides of early transition metals to which it gave over 4 eV, HSE06's gap was always wider than the measured one, mostly an edge of absorption, by 1.0 eV on average.", "Coordinates of k are in the reciprocal axes of the conventional cell.", "The remaining notes are on the crystal's structure and ground state.", "In a wide-gap oxide of Ti, V, Nb, Ta, Mo or W, the gap in r²SCAN is typically 0 to 15% below the measured edge of absorption, by our tests."], "values": {"refractive_index_at_long_wavelengths": 2.05, "electronic_permittivity": 4.22, "refractive_index_at_589_nm": 2.1, "refractive_index_at_589_nm_by_polarisation": {"across c": 2.1, "along c": 2.11}, "birefringence_at_long_wavelengths": 0.007, "birefringence_at_589_nm": 0.008, "abbe_number": 31, "onset_of_direct_absorption_at_1_per_μm_eV": 4.81, "onset_above_band_gap_eV": 0.21, "onset_of_direct_absorption_at_10_per_μm_eV": 5.0, "direct_absorption_at_589_nm_per_μm": 0, "efficiency_of_an_ideal_solar_cell_0.5_μm_thick_by_direct_absorption_percent": 0.0}, "structure": {"cell": {"a": 5.964, "c": 8.486}, "sites": [["Ba", "4d", 0, 0.5, 0.25], ["Y", "2a", 0, 0, 0], ["Nb", "2b", 0, 0, 0.5], ["O", "4e", 0, 0, 0.2643], ["O", "8h", 0.2375, 0.2917, 0]], "relaxed_in": "r²SCAN", "starting_structure": "a guess, made by putting other elements into another crystal's structure, and relaxing or resizing it with learned potentials"}, "ground_state": {"method": "r²SCAN", "program": "dft", "energy_above_hull_meV_per_atom": 0, "magnetic_order": "none"}, "notes_on_the_results": {"notes": ["Every transition is moved up by 0.99 eV, which makes the least direct gap 4.60 eV, as in HSE06. That is also its band gap.", "The transition across r²SCAN's least direct gap, at the zone-boundary point k = (0.5, 0.5, 0), is forbidden or nearly so: its Kane energy 2|p|²/m is under 0.01 eV. The first transition at that point whose mean Kane energy is 1 eV or more lies 0.39 eV higher.", "The polarisations' onsets lie close together: their spread, from where one reaches 1 per μm to where all do, is 0.03 eV.", "Up to 12 eV, the mean ε₂, smoothed, has peaks of 6.7 at 6.2 eV, 6.1 at 9.4 eV and 6.2 at 10.8 eV."]}, "run_times": {"this_property": ["HSE06 single point with band energies (10 atoms, 4×4×4 k-mesh, bands at 3 k-points): 16 s on 16 vCPUs (AMD EPYC).", "r²SCAN single point with independent-particle optics, 2 runs (10 atoms, 5×5×5 k-mesh): 9 s (1 k-point for the optics, 39 empty bands) and 2.2 min (53 empty bands) on 4 vCPUs (AMD EPYC).", "Together these used 14 vCPU-minutes."]}}